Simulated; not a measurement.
{"formula": "Cs3TlMg2Cl9", "space_group": "P-3m1", "property": "relaxed structure and formation energy", "method": {"name": "r²SCAN+rVV10", "program": "dft"}, "notes": ["A learned potential took the relaxation's first steps, and DFT finished it. No distortion of lower symmetry was looked for, except any that an order of spins or orbitals brings, so the crystal may be unstable against one.", "The values with spin–orbit coupling rest on a further run, with no atom moved. All the others leave it out.", "The hull is built from a list of measured and predicted phases of these elements, in the same method. Most of those were relaxed by a learned potential and then loosely by DFT, which in a few left the potential's cell as it was.", "Without spin–orbit coupling, which lowers free atoms of Tl, Pb, Bi and Po, the cohesive energy is too high.", "The states at the Fermi level are averaged over about 0.1 eV.", "A label such as Cs1 counts that element's sites, in the structure's order.", "The formation energy is relative to bcc Cs, hcp Tl, hcp Mg and Cl₂ molecules.", "Our list of phases has no other structure of this formula, so none was compared."], "caution": "Some of these results are doubtful; see the notes after them.", "structure": {"cell": {"a": 7.323, "c": 9.01}, "sites": [["Cs", "1a", 0, 0, 0], ["Cs", "2d", "1/3", "2/3", 0.3364], ["Tl", "1b", 0, 0, 0.5], ["Mg", "2d", "1/3", "2/3", 0.8482], ["Cl", "3e", 0.5, 0, 0], ["Cl", "6i", 0.1765, 0.8235, 0.6799]], "relaxed_in": "r²SCAN+rVV10", "before_relaxation": {"source": "a calculated one from the Alexandria database", "space_group": "P-3m1", "cell": {"a": 7.472, "c": 9.199}, "sites": [["Cs", "1a", 0, 0, 0], ["Cs", "2d", "1/3", "2/3", 0.3345], ["Tl", "1b", 0, 0, 0.5], ["Mg", "2d", "1/3", "2/3", 0.8477], ["Cl", "3e", 0.5, 0, 0], ["Cl", "6i", 0.1772, 0.8228, 0.6804]]}}, "values": {"formation_energy_eV_per_atom": -2.062, "energy_above_hull_meV_per_atom": 50, "cohesive_energy_eV_per_atom": 3.4, "band_gap_eV": 0.0, "states_at_fermi_level_per_eV_per_atom": 0.23, "unenhanced_sommerfeld_coefficient_mJ_per_K2_per_mol_of_atoms": 0.55, "density_g_per_cm3": 3.85, "volume_Å3_per_atom": 27.9, "magnetic_order": "none", "formation_energy_with_spin_orbit_eV_per_atom": -2.053, "band_gap_with_spin_orbit_eV": 0.0, "states_at_fermi_level_with_spin_orbit_per_eV_per_atom": 0.23, "dimensions_of_bonding": 3, "is_polar": false, "nearest_neighbours_Å": {"Mg–Cl": 2.5, "Tl–Cl": 2.76, "Cs–Cl": 3.65}, "neighbours": {"Cs1": "12 Cl (6 at 3.65 and 6 at 3.66 Å) [CsCl₁₂ cuboctahedron]", "Cs2": "12 Cl (6 at 3.67, 3 at 3.68 and 3 at 3.70 Å) [CsCl₁₂ cuboctahedron]", "Tl": "6 Cl at 2.76 Å [TlCl₆ octahedron]", "Mg": "6 Cl (3 at 2.50 and 3 at 2.52 Å) [MgCl₆ octahedron, angles 87 to 93°]", "Cl1": "2 Mg at 2.52 Å (180° apart) and 4 Cs (2 at 3.66 and 2 at 3.70 Å)", "Cl2": "1 Mg at 2.50 Å, 1 Tl at 2.76 Å and 4 Cs (1 at 3.65, 2 at 3.67 and 1 at 3.68 Å)"}, "lowest_mixture_of_other_formulas": [{"formula": "CsMgCl3", "space_group": "P6_3/mmc", "share_of_atoms": 0.667, "formation_energy_eV_per_atom": -2.352, "structure_is_from": "the Materials Project"}, {"formula": "Cs2TlCl5", "space_group": "Pnma", "share_of_atoms": 0.267, "formation_energy_eV_per_atom": -1.739, "structure_is_from": "the Materials Project"}, {"formula": "TlCl", "space_group": "Pm-3m", "share_of_atoms": 0.067, "formation_energy_eV_per_atom": -1.214, "structure_is_from": "the Materials Project"}], "energy_above_that_mixture_meV_per_atom": 50}, "notes_on_the_results": {"notes": ["Through its 6 Cl, Tl shares corners with 6 Mg. Through its 6 Cl, Mg shares corners with 3 Tl and 3 Mg (Mg–Cl–Mg 180°). That count leaves out Cs.", "Weak moments appear on a coarse mesh of k-points, but not on the finest.", "Its Fermi level lies about 0.9 eV above a gap of about 0.8 eV, with 1 electron between them for every 15 atoms, and about 0.2 eV below a gap of about 3.8 eV, with 1 hole between them for every 15 atoms.", "In our runs, under 1% of the halogen-rich crystals that began from a measured structure were metals without moments. So the real crystal may distort, split its valences or take moments, and have a gap, though HSE06 seldom opened one in such a metal's own structure."], "on_the_method": {"known_error": "On compounds with a large volume per atom in our tests, it missed measured formation enthalpies by 0.06 eV per atom and volumes by 1.7% on average. Its competing phases and elements may have used any of our builds. Put on one zero, their energies agreed within 0.13 meV per atom in nine of ten, but about one magnetic run in fifty ended in another state."}}, "run_times": {"relaxation_and_ground_state": ["The learned potential PET-MAD, first guess at the structure, which DFT may not use (15 atoms): 12 s on 4 vCPUs (AMD EPYC).", "r²SCAN+rVV10 single point, 2 runs (15 atoms): 11 s (18 k-points, spin-polarised) and 16 s (4×4×4 k-mesh, light settings) on 4 vCPUs (Intel Xeon).", "r²SCAN+rVV10 single point, 5 runs (15 atoms, spin-polarised): from 10 s (4×4×4 k-mesh, light settings) to 92 s (288 k-points) on 16 vCPUs (Intel Xeon), summing to 2.4 min.", "r²SCAN+rVV10 relaxation (15 atoms, 100 k-points, spin-polarised, 4 steps): 17 s on 16 vCPUs (Intel Xeon).", "r²SCAN+rVV10 single point with band energies (15 atoms, 135 k-points, bands at 74 k-points): 12 s on 16 vCPUs (Intel Xeon).", "r²SCAN+rVV10 single point with density of states (15 atoms, 4×4×4 k-mesh, 8×8×8 k-mesh for the density of states): 12 s on 16 vCPUs (Intel Xeon).", "r²SCAN+rVV10+SOC single point with density of states (15 atoms, 4×4×4 k-mesh, 8×8×8 k-mesh for the density of states): 35 s on 16 vCPUs (Intel Xeon).", "Together these used 62 vCPU-minutes."]}}